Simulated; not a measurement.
{"series": "the step X–H + H in a bond of the channel → bare X + H₂, in a cell of charge +1 (X is the site's own atom), at the dangling bonds in a stack of Al₂O₃ on Ga-terminated GaAs(001)", "what_changes": "the site", "about": "These values are gathered from the members' own records, and the series may have further members that aren't given here. A pair of members is compared in the methods that have both. The methods disagree on it if two put it in opposite orders, each by more than any stated margin, and it's otherwise too close to tell if one is within that margin. Signs are counted likewise. A percentage is null where the mean size is within the margin. Agreement between methods doesn't show that they're right.", "quantities": [{"quantity": "the barrier from the start, in eV", "methods_and_checks": ["Plane-wave PAW DFT, with waves that fade out about a cutoff of 510 eV and end at 561, the one k-point (¼, ¼, ¼) and 0.01 eV of Gaussian smearing. A learned potential proposed each route, and r²SCAN and HSE06 each relaxed its ends and its elastic band, unless a member's note says otherwise. The other hybrids are single points on HSE06's path, and the other functionals on r²SCAN's. Each member has its own lowest route, so the partner atoms can differ, as well as what the series changes. A route has a start and an end. Each is this route's own local minimum, with the reactants or the products side by side, and their lowest form can lie well under it. A site alone was relaxed once from the clean stack's structure, with no search for lower forms. Against 10 measured activation energies of H₂'s reaction with dangling bonds and of the H's loss, with zero-point terms, HSE06 was 0.35 eV off on average (16% of their size). That missed our marks, but beat predicting no change between like cases. The others' mean misses were: HISS 0.36 eV (17%), r²SCAN 0.39 eV (18%). At the Si and Ge of a channel, its barriers counted from H₂ in the gas were on average 0.33 eV too low (21%), and its energies to free an H atom 0.48 eV too high (18%). Some of the measured barriers count from H₂ dissolved in the oxide, which could move that first error by 0.1 eV (6%) either way. Those are all in Si, SiGe, SiC or SiO₂, and no other material's, passivant's or step's energy was checked. For Al₂O₃ on Ga-terminated GaAs(001), the HSE06 barrier for holes from GaAs into amorphous Al₂O₃, as a mean over its interfaces, is 0.04 eV (1%) under the median of 3 laboratories' measurements, which span 0.7 eV. For Al₂O₃ on Ga-terminated GaAs(001), the HSE06 barrier for electrons from the valence edge of GaAs into amorphous Al₂O₃, as a mean over its interfaces, is 0.83 eV (24%) under the median of 2 laboratories' measurements. "], "members": [{"member": "a dangling bond on Ga, backed by two As and one O, at H115, 0.8 Å into the GaAs from interface 1, the upper cation-terminated (001) face of GaAs under Al₂O₃", "note": "In HSE06 and r²SCAN H259 starts on As90 alone, and not midway in a bond. In r²SCAN another route's start, with the reactants placed otherwise, lies 0.16 eV under this one's, so the barrier from there is that much higher.", "HSE06": 0.95, "HISS": 1.18, "r²SCAN": 0.86}, {"member": "a dangling bond on Ga, backed by two As and one O, at H121, 0.5 Å into the GaAs from interface 2, the lower cation-terminated (001) face of GaAs under Al₂O₃", "note": "In HSE06 and r²SCAN H259 starts on As9 alone, and not midway in a bond. In r²SCAN another route's start, with the reactants placed otherwise, lies 0.13 eV under this one's, so the barrier from there is that much higher.", "HSE06": 0.73, "HISS": 0.88, "r²SCAN": 0.7}], "agreement": {"margin": 0.05, "all methods": {"on_each_member's_sign": {"agree": 2, "disagree": 0}, "on_each_pair's_order": {"agree": 1, "disagree": 0}}, "HISS against HSE06": {"on_each_member's_sign": {"agree": 2, "disagree": 0}, "on_each_pair's_order": {"agree": 1, "disagree": 0}, "mean_difference": 0.19, "mean_absolute_difference_as_percent_of_the_mean_size": 22.6, "mean_absolute_difference_in_changes_between_members_as_percent_of_their_mean_size": 36.4}, "r²SCAN against HSE06": {"on_each_member's_sign": {"agree": 2, "disagree": 0}, "on_each_pair's_order": {"agree": 1, "disagree": 0}, "mean_difference": -0.06, "mean_absolute_difference_as_percent_of_the_mean_size": 7.1, "mean_absolute_difference_in_changes_between_members_as_percent_of_their_mean_size": 27.3}}}, {"quantity": "the reverse barrier, in eV", "methods_and_checks": ["Plane-wave PAW DFT, with waves that fade out about a cutoff of 510 eV and end at 561, the one k-point (¼, ¼, ¼) and 0.01 eV of Gaussian smearing. A learned potential proposed each route, and r²SCAN and HSE06 each relaxed its ends and its elastic band, unless a member's note says otherwise. The other hybrids are single points on HSE06's path, and the other functionals on r²SCAN's. Each member has its own lowest route, so the partner atoms can differ, as well as what the series changes. A route has a start and an end. Each is this route's own local minimum, with the reactants or the products side by side, and their lowest form can lie well under it. A site alone was relaxed once from the clean stack's structure, with no search for lower forms. Against 10 measured activation energies of H₂'s reaction with dangling bonds and of the H's loss, with zero-point terms, HSE06 was 0.35 eV off on average (16% of their size). That missed our marks, but beat predicting no change between like cases. The others' mean misses were: HISS 0.36 eV (17%), r²SCAN 0.39 eV (18%). At the Si and Ge of a channel, its barriers counted from H₂ in the gas were on average 0.33 eV too low (21%), and its energies to free an H atom 0.48 eV too high (18%). Some of the measured barriers count from H₂ dissolved in the oxide, which could move that first error by 0.1 eV (6%) either way. Those are all in Si, SiGe, SiC or SiO₂, and no other material's, passivant's or step's energy was checked. For Al₂O₃ on Ga-terminated GaAs(001), the HSE06 barrier for holes from GaAs into amorphous Al₂O₃, as a mean over its interfaces, is 0.04 eV (1%) under the median of 3 laboratories' measurements, which span 0.7 eV. For Al₂O₃ on Ga-terminated GaAs(001), the HSE06 barrier for electrons from the valence edge of GaAs into amorphous Al₂O₃, as a mean over its interfaces, is 0.83 eV (24%) under the median of 2 laboratories' measurements. "], "members": [{"member": "a dangling bond on Ga, backed by two As and one O, at H115, 0.8 Å into the GaAs from interface 1, the upper cation-terminated (001) face of GaAs under Al₂O₃", "note": "In HSE06 and r²SCAN H259 starts on As90 alone, and not midway in a bond. In r²SCAN another route's start, with the reactants placed otherwise, lies 0.16 eV under this one's, so the barrier from there is that much higher.", "HSE06": 1.12, "HISS": 1.26, "r²SCAN": 1.02}, {"member": "a dangling bond on Ga, backed by two As and one O, at H121, 0.5 Å into the GaAs from interface 2, the lower cation-terminated (001) face of GaAs under Al₂O₃", "note": "In HSE06 and r²SCAN H259 starts on As9 alone, and not midway in a bond. In r²SCAN another route's start, with the reactants placed otherwise, lies 0.13 eV under this one's, so the barrier from there is that much higher.", "HSE06": 1.15, "HISS": 1.26, "r²SCAN": 1.1}], "agreement": {"margin": 0.05, "all methods": {"on_each_member's_sign": {"agree": 2, "disagree": 0}, "on_each_pair's_order": {"agree": 0, "disagree": 0, "too_close_to_tell": 1}}, "HISS against HSE06": {"on_each_member's_sign": {"agree": 2, "disagree": 0}, "on_each_pair's_order": {"agree": 0, "disagree": 0, "too_close_to_tell": 1}, "mean_difference": 0.125, "mean_absolute_difference_as_percent_of_the_mean_size": 11.0, "mean_absolute_difference_in_changes_between_members_as_percent_of_their_mean_size": null}, "r²SCAN against HSE06": {"on_each_member's_sign": {"agree": 2, "disagree": 0}, "on_each_pair's_order": {"agree": 0, "disagree": 0, "too_close_to_tell": 1}, "mean_difference": -0.075, "mean_absolute_difference_as_percent_of_the_mean_size": 6.6, "mean_absolute_difference_in_changes_between_members_as_percent_of_their_mean_size": null}}}, {"quantity": "the reaction energy, in eV", "methods_and_checks": ["Plane-wave PAW DFT, with waves that fade out about a cutoff of 510 eV and end at 561, the one k-point (¼, ¼, ¼) and 0.01 eV of Gaussian smearing. A learned potential proposed each route, and r²SCAN and HSE06 each relaxed its ends and its elastic band, unless a member's note says otherwise. The other hybrids are single points on HSE06's path, and the other functionals on r²SCAN's. Each member has its own lowest route, so the partner atoms can differ, as well as what the series changes. A route has a start and an end. Each is this route's own local minimum, with the reactants or the products side by side, and their lowest form can lie well under it. A site alone was relaxed once from the clean stack's structure, with no search for lower forms. Against 10 measured activation energies of H₂'s reaction with dangling bonds and of the H's loss, with zero-point terms, HSE06 was 0.35 eV off on average (16% of their size). That missed our marks, but beat predicting no change between like cases. The others' mean misses were: HISS 0.36 eV (17%), r²SCAN 0.39 eV (18%). At the Si and Ge of a channel, its barriers counted from H₂ in the gas were on average 0.33 eV too low (21%), and its energies to free an H atom 0.48 eV too high (18%). Some of the measured barriers count from H₂ dissolved in the oxide, which could move that first error by 0.1 eV (6%) either way. Those are all in Si, SiGe, SiC or SiO₂, and no other material's, passivant's or step's energy was checked. For Al₂O₃ on Ga-terminated GaAs(001), the HSE06 barrier for holes from GaAs into amorphous Al₂O₃, as a mean over its interfaces, is 0.04 eV (1%) under the median of 3 laboratories' measurements, which span 0.7 eV. For Al₂O₃ on Ga-terminated GaAs(001), the HSE06 barrier for electrons from the valence edge of GaAs into amorphous Al₂O₃, as a mean over its interfaces, is 0.83 eV (24%) under the median of 2 laboratories' measurements. "], "members": [{"member": "a dangling bond on Ga, backed by two As and one O, at H115, 0.8 Å into the GaAs from interface 1, the upper cation-terminated (001) face of GaAs under Al₂O₃", "note": "In HSE06 and r²SCAN H259 starts on As90 alone, and not midway in a bond. In r²SCAN another route's start, with the reactants placed otherwise, lies 0.16 eV under this one's, so the barrier from there is that much higher.", "HSE06": -0.18, "HISS": -0.07, "r²SCAN": -0.16}, {"member": "a dangling bond on Ga, backed by two As and one O, at H121, 0.5 Å into the GaAs from interface 2, the lower cation-terminated (001) face of GaAs under Al₂O₃", "note": "In HSE06 and r²SCAN H259 starts on As9 alone, and not midway in a bond. In r²SCAN another route's start, with the reactants placed otherwise, lies 0.13 eV under this one's, so the barrier from there is that much higher.", "HSE06": -0.42, "HISS": -0.37, "r²SCAN": -0.4}], "agreement": {"margin": 0.05, "all methods": {"on_each_member's_sign": {"agree": 2, "disagree": 0}, "on_each_pair's_order": {"agree": 1, "disagree": 0}}, "HISS against HSE06": {"on_each_member's_sign": {"agree": 2, "disagree": 0}, "on_each_pair's_order": {"agree": 1, "disagree": 0}, "mean_difference": 0.08, "mean_absolute_difference_as_percent_of_the_mean_size": 26.7, "mean_absolute_difference_in_changes_between_members_as_percent_of_their_mean_size": 25.0}, "r²SCAN against HSE06": {"on_each_member's_sign": {"agree": 2, "disagree": 0}, "on_each_pair's_order": {"agree": 1, "disagree": 0}, "mean_difference": 0.02, "mean_absolute_difference_as_percent_of_the_mean_size": 6.7, "mean_absolute_difference_in_changes_between_members_as_percent_of_their_mean_size": 0.0}}}]}